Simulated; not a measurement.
{"formula": "NaBaRhH6", "space_group": "F-43m", "property": "effective masses", "method": {"name": "r²SCAN without spin–orbit coupling or phonons, as the bare bands' conductivity masses, averaged over each edge's carriers at 300 K", "program": "The DFT code and BoltzTraP2 26.3.1"}, "notes": ["The distance to the next band is the least at one k-point, among the states within 0.1 eV of the edge.", "Values are capped at 50 mₑ. A heavier mass is only rough, and the interpolation's noise can make it far too light.", "The remaining notes are on the crystal's structure and ground state.", "The gap in r²SCAN is typically 20 to 30% too narrow, by our tests."], "caution": "Some of these results are doubtful; see the notes after them.", "values": {"electron_mass_mₑ": 0.68, "electron_density_of_states_mass_mₑ": 1.4, "effective_density_of_conduction_states_at_300_K_per_cm3": 4.1e+19, "conduction_bottom_at": "X", "distance_to_the_next_conduction_band_eV": 2.4, "hole_mass_mₑ": "over 50", "hole_density_of_states_mass_mₑ": "over 50", "valence_top_at": "W", "distance_to_the_next_valence_band_eV": 0.0}, "structure": {"cell": {"a": 7.775}, "sites": [["Na", "4a", 0, 0, 0], ["Ba", "4b", 0.5, 0.5, 0.5], ["Rh", "4c", 0.25, 0.25, 0.25], ["H", "24g", 0.0364, 0.25, 0.25]], "relaxed_in": "r²SCAN", "starting_structure": "a calculated one, made by putting other elements into a structure from the Materials Project or the Crystallography Open Database and relaxing it with the learned potential PET-OMat"}, "ground_state": {"method": "r²SCAN", "program": "dft", "energy_above_hull_meV_per_atom": 0, "magnetic_order": "none"}, "notes_on_the_results": {"notes": ["Holes, whose edge lies at W: 58 mₑ in all directions. Their density-of-states mass, with all bands and valleys, is 57 mₑ. At the edge's own wavevector, the next band lies 0.02 eV lower. Among the states within 0.1 eV of the edge, that vertical distance falls to zero.", "HSE06 puts the valence top at X, so the holes' masses may differ from these."], "on_the_method": {"known_error": "We have no test on bands as narrow as its holes', whose masses depend strongly on the functional, and whose real carriers often hop as small polarons."}}, "run_times": {"this_property": ["r²SCAN single point with band energies, 3 runs (9 atoms, 5×5×5 k-mesh): from 6 s (bands at 22 k-points) to 12 s (bands at 115 k-points) on 4 vCPUs (Intel Xeon), summing to 26 s.", "r²SCAN single point with band energies, 2 runs (9 atoms, 5×5×5 k-mesh, bands at 320 k-points): 6 to 8 s each on 16 vCPUs (AMD EPYC).", "BoltzTraP2, band interpolation and Boltzmann transport (9 atoms, 6 bands, 169 irreducible k-points): 8 s on 4 vCPUs (AMD EPYC).", "Together these used 6.0 vCPU-minutes."]}}